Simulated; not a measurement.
{"formula": "AgBr", "space_group": "Fm-3m", "property": "the optical frequencies, with the atoms that move in each", "method": {"name": "lattice dynamics at Γ, starting from the crystal as relaxed in rev-vdW-DF2", "program": "VASP 6.6.1", "run_in": "rev-vdW-DF2", "as_run": ["VASP calculated the vibrations at Γ from displacements in rev-vdW-DF2, for the relaxed crystal."], "in_general": "The harmonic frequencies at the zone centre of the primitive cell are calculated in the ground state's own method and magnetic order, for a metal or an insulator. They leave out the longitudinal shift, anharmonicity and the rest of the zone, so they can't show that a crystal is stable. Against 15 or more crystals' measurements, r²SCAN's and HSE06's highest frequency was typically 2 or 3% off, more if soft. Our DFT code gives the force constants, or VASP the forces on displaced atoms, from which our own scripts take them. The scripts impose the crystal's symmetry and the acoustic sum rule, and find the modes."}, "notes": ["VASP calculated the vibrations at Γ from displacements in rev-vdW-DF2, for the relaxed crystal."], "structure": {"cell": {"a": 5.763}, "sites": [["Ag", "4a", 0, 0, 0], ["Br", "4b", 0.5, 0.5, 0.5]], "relaxed_in": "rev-vdW-DF2", "starting_structure": "a measured one from the Crystallography Open Database"}, "values": {"lowest_optical_vibration_at_Γ_in_cm⁻¹": 85, "highest_vibration_at_Γ_without_the_longitudinal_shift_in_cm⁻¹": 85}, "notes_on_the_results": {"notes": ["Optical vibrations at Γ in cm⁻¹: 85 (×3). Its kinetic energy is 57% Br and 43% Ag. In a polar crystal these are the transverse frequencies.", "Each element's frequency in cm⁻¹, if one of its atoms moved in every primitive cell, all in step, with the other atoms held, as a root mean square over sites and directions: Ag 55 and Br 64. The root mean square of all the frequencies at Γ, with the three acoustic ones as zero, is 60 cm⁻¹."]}, "run_times": {"this_calculation": ["VASP, rev-vdW-DF2 forces in one displaced cell for Γ phonons, 2 runs (2 atoms, 7×7×7 k-mesh): 28 to 35 s each on 16 vCPUs (AMD EPYC)."]}}